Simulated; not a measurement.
{"formula": "Cr7C3", "space_group": "Pnma", "property": "relaxed structure and ground state", "method": {"name": "PBEsol", "program": "dft", "in_general": "The crystal is relaxed with density functional theory in a plane-wave PAW code, using PBEsol, a GGA functional, with spin. DFT starts from a learned potential's guess (PET-MAD or PET-OMat) where that lies near the starting structure, and from the starting structure too where the guess goes far. A few collinear magnetic orders are tried wherever a moment survives, and the relaxation keeps the starting symmetry unless such an order lowers it. All this is at 0 K, for perfectly ordered crystals, without zero-point energy, spin–orbit coupling, a Hubbard U or long-range dispersion forces."}, "structure": {"cell": {"a": 4.446, "b": 6.844, "c": 11.946}, "sites": [["Cr", "4c", 0.0561, 0.25, 0.1264], ["Cr", "4c", 0.2334, 0.25, 0.7057], ["Cr", "4c", 0.2508, 0.25, 0.9173], ["Cr", "8d", 0.0616, 0.0656, 0.3125], ["Cr", "8d", 0.2487, 0.0665, 0.5234], ["C", "4c", 0.4657, 0.25, 0.0617], ["C", "8d", 0.0273, 0.0346, 0.842]], "relaxed_in": "PBEsol", "starting_structure": "a measured one from the Crystallography Open Database", "before_relaxation": {"space_group": "Pnma", "cell": {"a": 4.526, "b": 7.01, "c": 12.142}, "sites": [["Cr", "4c", 0.057, 0.25, 0.126], ["Cr", "4c", 0.25, 0.25, 0.706], ["Cr", "4c", 0.261, 0.25, 0.916], ["Cr", "8d", 0.056, 0.064, 0.311], ["Cr", "8d", 0.25, 0.065, 0.521], ["C", "4c", 0.459, 0.25, 0.062], ["C", "8d", 0.028, 0.029, 0.842]]}}, "values": {"volume_Å3_per_atom": 9.09, "density_g_per_cm3": 7.31, "formation_energy_eV_per_atom": -0.189, "band_gap_eV": 0.0, "magnetic_order": "none"}, "measured": ["Measured at an unlisted temperature: a = 4.526 Å, b = 7.010 Å and c = 12.142 Å (Annales de Chimie (Paris) 5, 461, 1970; COD 1009019). The relaxed volume is 5.6% smaller. In the measured cell, the relaxed fractional coordinates put every atom within 0.08 Å of its measured place."], "notes_on_the_results": {"notes": ["Relaxed Cr₇C₃: space group Pnma, 40 atoms in the primitive cell, 9.09 Å³ per atom, 7.31 g/cm³", "Neighbours: Cr1 and Cr4 have 3 C at 1.98 to 2.02 Å and 11 Cr at 2.52 to 2.68 Å. Cr2 has 4 C (2 at 2.05 and 2 at 2.38 Å, the nearest two 92° apart) and 11 Cr at 2.46 to 2.73 Å. Cr3 has 3 C (1 at 1.97 and 2 at 1.99 Å) and 12 Cr at 2.51 to 2.73 Å. Cr5 has 4 C (2 at 2.04 to 2.05 and 2 at 2.41 to 2.48 Å, the nearest two 146° apart) and 11 Cr at 2.46 to 2.66 Å. C1 and C2 have 8 Cr (6 at 1.97 to 2.05 and 2 at 2.38 to 2.48 Å).", "Formation energy: −0.189 eV per atom, from bcc Cr (space group Im-3m) and graphite (space group P6_3/mmc).", "Magnetism: no moments. No lower state came from starting with parallel or opposed spins.", "Band gap (PBEsol): none, so it is a metal. The density of states at the Fermi level, averaged over about 0.1 eV, is 0.80 per eV per atom."]}, "run_times": {"this_calculation": ["The learned potential PET-OMat, first guess at the structure, which DFT may not use (40 atoms): 16 s on 4 vCPUs (AMD EPYC).", "PBEsol single point, 2 runs (40 atoms): 85 s (96 k-points, light settings) and 1.8 min (30 k-points, spin-polarised) on 4 vCPUs (Intel Xeon).", "PBEsol single point, 24 runs: from 18 s (40 atoms, 80 k-points, spin-polarised, light settings) to 2.1 min (40 atoms, 120 k-points, spin-polarised, light settings) on 16 vCPUs, summing to 17 min.", "PBEsol relaxation (40 atoms, 112 k-points, 8 steps): 32 s on 16 vCPUs (AMD EPYC).", "PBEsol single point with band energies (40 atoms, 120 k-points, bands at 130 k-points): 44 s on 16 vCPUs (AMD EPYC).", "Together these used 5.2 vCPU-hours."]}}